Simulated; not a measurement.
{"formula": "CdPa2NpO8", "space_group": "I-4m2", "property": "band gap", "method": {"name": "HSE06, without phonons or spin–orbit coupling", "program": "dft", "known_error": "We have no test on such magnets, and in our tests on four magnetic dioxides of actinides HSE06 missed the measured gap by 0.3 eV on average."}, "notes": ["Whether the gap is direct is judged in the zone of the magnetic cell, which is twice as large as the crystal's primitive cell and folds its bands.", "Spin–orbit coupling, which is left out, splits a partly filled f shell, and may change this gap markedly.", "The remaining notes are on the crystal's structure and ground state.", "Few compounds of Pa have been made, so a missing competing phase is likelier than usual.", "A partly filled 5f shell has several states in r²SCAN, and a calculation can end in one that is up to 0.1 eV per atom above the lowest, with another gap and another ranking of the magnetic orders.", "The ground state's moments on neptunium are the spins alone, without the orbital moments that spin–orbit coupling brings. The real moments on neptunium, and their order, may be quite different, or they may vanish.", "r²SCAN puts the filled 5f levels of neptunium too high and the empty ones too low, so the real gap may be much wider than r²SCAN's, as it was by 1.5 to 2 eV in our tests of three dioxides.", "r²SCAN can choose the wrong magnetic order, or give one to a crystal that really has none."], "caution": "The crystal's structure or ground state is in some doubt; see the notes after the results.", "values": {"band_gap_eV": 3.34, "gap_type": "direct", "least_direct_gap_eV": 3.34, "band_gap_with_spin_orbit_eV": null}, "structure": {"cell": {"a": 5.396, "c": 10.745}, "sites": [["Cd", "2a", 0, 0, 0], ["Pa", "2b", 0, 0, 0.5], ["Pa", "2c", 0, 0.5, 0.25], ["Np", "2d", 0, 0.5, 0.75], ["O", "16j", 0.2374, 0.2444, 0.3724]], "relaxed_in": "r²SCAN", "starting_structure": "a calculated one from the Alexandria database"}, "ground_state": {"method": "r²SCAN", "program": "dft", "energy_above_hull_meV_per_atom": 0, "band_gap_eV": 1.34, "band_gap_with_spin_orbit_eV": 1.2, "magnetic_order": "antiferromagnetic", "kind_of_order_is_decided_in_this_method": false}, "notes_on_the_results": {"notes": ["HSE06 with spin–orbit coupling isn't set up here for magnets. The change that the coupling makes in r²SCAN would leave a gap of 3.20 eV, but what it does to this partly filled shell there needn't hold in HSE06.", "The remaining notes are on the crystal's structure and ground state.", "The magnetic order is undecided, since the lowest states are too close to rank with confidence.", "The gap depends on the order: in r²SCAN and on the same k-points, another state, with a net moment of 3.0 μB per formula unit, has a gap that is 0.11 eV narrower."]}, "run_times": {"this_property": ["HSE06 single point with band energies, 2 runs (24 atoms, 36 k-points, bands at 4 k-points, spin-polarised): 7.3 to 8.2 min each on 16 vCPUs (Intel Xeon).", "PBEsol+U single point, 2 runs (24 atoms, 8 k-points, spin-polarised): 13 to 58 s each on 4 vCPUs.", "PBEsol+U search for the lowest filling of the orbitals (24 atoms, 8 k-points, spin-polarised, light settings): 2.5 min on 4 vCPUs (Intel Xeon).", "Together these used 4.4 vCPU-hours."]}}